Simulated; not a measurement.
{"formula": "RhPd3In4", "space_group": "P4/mmm", "property": "orbital make-up of the electronic states", "method": {"name": "r²SCAN, with Löwdin's projections of the states", "program": "our DFT code", "known_error": "In our tests on 61 crystals, our DFT code and VASP agreed within 0.05 eV on a centre and 1 point on a share nine times in ten, but another choice of orbitals often changes a share by 10 to 60% of itself, and typically moves a centre by 0.1 eV, or by 0.3 for an early metal's d and 0.7 for a metal's p."}, "notes": ["Our DFT code projects the states on free atoms' orbitals, made orthogonal by Löwdin's method, and our own script averages over energy, so counts and shares are approximate.", "A shell's centre is the mean energy of the middle 80% of its filled states, over all its element's atoms, and its marks are the means around their 10% and 90% points. Its count includes its share of the bonds, so a formally empty shell has one too.", "Energies are from the Fermi level, and states are counted down to −12 eV, or −17 for In 5s and In 5p. A shell may have gaps between its marks, so its centre is a mean and needn't be a level. Weight in a distant band can pull a mark far out, and the centre too.", "Densities of states are of both spins, and are converged to about 5%, except beside narrow peaks and in dips. Those at the Fermi level are averaged over about 0.1 eV, so beside a steep edge they take in its tail.", "The rest of the states lies in shells that aren't named, such as most elements' outer s, or in no orbital, as between the atoms. Most metals' empty p shells aren't projected on, so their neighbours' counts and shares take in part of that weight.", "These states are calculated without spin–orbit coupling, which would split In 5p."], "caution": "The crystal's structure or ground state is in some doubt; see the notes after the results.", "structure": {"cell": {"a": 3.215, "c": 13.306}, "sites": [["Rh", "1a", 0, 0, 0], ["Pd", "1b", 0, 0, 0.5], ["Pd", "2g", 0, 0, 0.2467], ["In", "2h", 0.5, 0.5, 0.1214], ["In", "2h", 0.5, 0.5, 0.3739]], "relaxed_in": "r²SCAN", "starting_structure": "a calculated one from the Alexandria database"}, "values": {"filled_shells": {"Rh 4d": {"electrons_per_atom": 8.5, "centre_eV": -2.49, "lower_mark_eV": -4.5, "upper_mark_eV": -1.2}, "Pd 4d": {"electrons_per_atom": 9.4, "centre_eV": -3.38, "lower_mark_eV": -5.0, "upper_mark_eV": -2.0}, "In 5s": {"electrons_per_atom": 1.0, "centre_eV": -6.92, "lower_mark_eV": -9.1, "upper_mark_eV": -3.1}, "In 5p": {"electrons_per_atom": 2.1, "centre_eV": -4.02, "lower_mark_eV": -7.8, "upper_mark_eV": -0.8}}, "states_at_the_fermi_level_per_eV_per_atom": 0.36, "mean_states_per_eV_per_atom_in_ranges_from_the_fermi_level": {"−1.5 to 0 eV": 0.4, "−0.3 to 0 eV": 0.38, "0 to 0.3 eV": 0.4, "0 to 1.5 eV": 0.3}, "shares_at_the_fermi_level_percent": {"In 5p": 37, "Rh 4d": 28, "Pd 4d": 20, "In 5s": 8, "the rest": 7}, "states_at_the_fermi_level_per_eV_per_atom_of_its_element": {"Rh 4d": 0.8, "Pd 4d": 0.19, "In 5s": 0.06, "In 5p": 0.27}}, "ground_state": {"method": "r²SCAN", "program": "our DFT code", "energy_above_hull_meV_per_atom": 13, "magnetic_order": "antiferromagnetic", "kind_of_order_is_decided_in_this_method": false}, "notes_on_the_results": {"notes": ["Within 1.5 eV of the Fermi level the density of states, per eV and atom and averaged over about 0.1 eV, is highest (0.51) at −1.10 eV. Within 1.5 eV of the Fermi level it is lowest (0.21) at +1.25 eV.", "The remaining notes are on the crystal's structure and ground state.", "The magnetic order is undecided, since the lowest states are too close to rank with confidence. DFT often gives a metal weak moments that the real one lacks, so this one's may not be real."]}, "run_times": {"this_property": ["Our DFT code, r²SCAN single point with density of states (16 atoms, 363 k-points, 1,200-point k-mesh for the density of states, spin-polarised): 54 s on 16 vCPUs (AMD EPYC)."]}}